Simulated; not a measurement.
{"formula": "Sr6Bi3As", "space_group": "P2_1/c", "property": "spin–orbit splittings at the band edges", "method": {"name": "r²SCAN with spin–orbit coupling", "program": "dft", "known_error": "In our tests on 11 semiconductors with no atom heavier than tellurium, r²SCAN's split-off energies were typically 5% under the measured ones (in Carrier and Wei, arXiv:cond-mat/0403409), while its gaps are usually too narrow, and its spin splittings have had only one test against measurement (Sakano et al., arXiv:1205.3005)."}, "notes": ["The bands, and so the gap, were made self-consistent with spin–orbit coupling, with no atom moved.", "The crystal has an inversion, which with time reversal keeps every level twofold, so no band's spins are split.", "The remaining notes are on the crystal's structure and ground state.", "The ground state's two gaps alone don't show whether spin–orbit coupling has inverted the bands.", "Without spin–orbit coupling, the gap in r²SCAN+rVV10 of a compound of Pb, Bi or Po can be far wider than the real one, as it is in PbTe and Bi₂Te₃.", "With spin–orbit coupling a gap in r²SCAN+rVV10 is usually too narrow, unless the bands are inverted, so it needn't be nearer the real one than the gap without."], "caution": "Some of these results are doubtful; see the notes after them.", "values": {"r²SCAN_gap_without_the_coupling_eV": 0.78, "r²SCAN_gap_with_the_coupling_eV": 0.53, "valence_top_at": "Γ", "conduction_bottom_at": "Γ", "valence_spin_splitting_meV": 0, "valence_spin_splitting_coefficient_α_eV_Å": 0, "conduction_spin_splitting_meV": 0, "conduction_spin_splitting_coefficient_α_eV_Å": 0}, "structure": {"cell": {"a": 8.104, "b": 8.693, "c": 14.028, "beta": 124.89}, "sites": [["Sr", "4e", 0.1288, 0.1803, 0.4355], ["Sr", "4e", 0.2525, 0.6983, 0.4281], ["Sr", "4e", 0.4008, 0.0692, 0.2587], ["Bi", "2a", 0, 0, 0], ["Bi", "4e", 0.2222, 0.0788, 0.7477], ["As", "2d", 0.5, 0, 0.5]], "relaxed_in": "r²SCAN+rVV10", "starting_structure": "a calculated one from the Alexandria database"}, "ground_state": {"method": "r²SCAN+rVV10", "program": "dft", "energy_above_hull_meV_per_atom": 54, "magnetic_order": "none"}, "notes_on_the_results": {"notes": ["In so narrow a gap the coupling may have inverted the bands, which this calculation doesn't check.", "Without the coupling, neither edge is a threefold level that lies clear of the other bands, so no split-off energy is given."]}, "run_times": {"this_property": ["r²SCAN single point (20 atoms, 12 k-points): 27 s on 4 vCPUs (Intel Xeon).", "r²SCAN single point (20 atoms, 60 k-points): 17 s on 16 vCPUs (Intel Xeon).", "r²SCAN single point with band energies, 2 runs (20 atoms, 36 k-points): 23 s (bands at 84 k-points) and 28 s (bands at 20 k-points) on 16 vCPUs.", "r²SCAN+SOC single point with band energies (20 atoms, 24 k-points, with a search for the band edges over many further k-points): 29 s on 16 vCPUs (AMD EPYC).", "Together these used 28 vCPU-minutes."]}}